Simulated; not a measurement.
{"formula": "Ca2Fe(PO4)2·4H2O", "space_group": "P-1", "property": "electric field gradients and quadrupole couplings", "method": {"name": "r²SCAN+U (U = 2.5 eV on Fe)", "program": "dft", "known_error": "In our tests on 74 crystals, none a known magnet or with a U, 83 quadrupole couplings lay typically 10% from the measured ones, but small ones can be far off, and in four salts with nearly degenerate d orbitals Fe's Mössbauer splittings were mostly 1.6 to 3 times too large."}, "notes": ["The gradients are for atoms at rest. Vzz is the tensor's principal value of largest size. A coupling is the size of eQVzz/h, for the isotope's tabulated quadrupole moment Q (Stone, IAEA, INDC(NDS)-0833, 2021). A site's number counts its element's sites in the structure's order.", "The gradients are those of the magnetic state, whose order, uneven filling of the orbitals or slight distortion can give a site a gradient or an asymmetry that the structure's symmetry forbids. Where it makes a site's atoms differ, the largest is given. An NQR line leaves out the hyperfine field of that order, which would split it.", "Our tests had no ²H. Where water or a CH₃, NH₃ or NH₄ group turns, a measured coupling is an average, and can be far smaller.", "The remaining notes are on the crystal's structure and ground state.", "In our tests on oxides, the gap in r²SCAN with a U missed measured ones by 0.5 eV on average, and was about as often too wide as too narrow.", "r²SCAN+U can choose the wrong magnetic order, or give one to a crystal that really has none."], "caution": "Some of these results are doubtful; see the notes after them.", "values": {"sites": {"Ca": {"Vzz_1e21_V_per_m2": -2.34, "asymmetry": 0.94, "isotope": "43Ca", "quadrupole_coupling_size_MHz": 2.31, "highest_NQR_line_MHz": 0.448}, "Fe": {"Vzz_1e21_V_per_m2": 14.5, "asymmetry": 0.09}, "H1": {"Vzz_1e21_V_per_m2": 2.9, "asymmetry": 0.12, "isotope": "2H", "quadrupole_coupling_size_MHz": 0.201, "highest_NQR_line_MHz": 0.156}, "H2": {"Vzz_1e21_V_per_m2": 2.48, "asymmetry": 0.11, "isotope": "2H", "quadrupole_coupling_size_MHz": 0.171, "highest_NQR_line_MHz": 0.133}, "H3": {"Vzz_1e21_V_per_m2": 2.55, "asymmetry": 0.11, "isotope": "2H", "quadrupole_coupling_size_MHz": 0.176, "highest_NQR_line_MHz": 0.137}, "H4": {"Vzz_1e21_V_per_m2": 3.13, "asymmetry": 0.1, "isotope": "2H", "quadrupole_coupling_size_MHz": 0.216, "highest_NQR_line_MHz": 0.168}, "P": {"Vzz_1e21_V_per_m2": 1.61, "asymmetry": 0.75}, "O1": {"Vzz_1e21_V_per_m2": 8.41, "asymmetry": 0.32, "Vzz_axis": "towards a neighbouring P", "isotope": "17O", "quadrupole_coupling_size_MHz": 5.21, "highest_NQR_line_MHz": 1.53}, "O2": {"Vzz_1e21_V_per_m2": 8.3, "asymmetry": 0.07, "Vzz_axis": "towards a neighbouring P", "isotope": "17O", "quadrupole_coupling_size_MHz": 5.14, "highest_NQR_line_MHz": 1.54}, "O3": {"Vzz_1e21_V_per_m2": -11.3, "asymmetry": 0.79, "Vzz_axis": "at 88° to the line to its nearest atom, an H", "isotope": "17O", "quadrupole_coupling_size_MHz": 7.0, "highest_NQR_line_MHz": 1.92}, "O4": {"Vzz_1e21_V_per_m2": 9.08, "asymmetry": 0.93, "Vzz_axis": "at 35° to the line to its nearest atom, an H", "isotope": "17O", "quadrupole_coupling_size_MHz": 5.62, "highest_NQR_line_MHz": 1.5}, "O5": {"Vzz_1e21_V_per_m2": 8.52, "asymmetry": 0.39, "Vzz_axis": "towards a neighbouring P", "isotope": "17O", "quadrupole_coupling_size_MHz": 5.27, "highest_NQR_line_MHz": 1.54}, "O6": {"Vzz_1e21_V_per_m2": 8.23, "asymmetry": 0.21, "Vzz_axis": "towards a neighbouring P", "isotope": "17O", "quadrupole_coupling_size_MHz": 5.09, "highest_NQR_line_MHz": 1.51}}}, "structure": {"cell": {"a": 5.889, "b": 6.42, "c": 6.829, "alpha": 70.37, "beta": 78.31, "gamma": 75.53}, "sites": [["Ca", "2i", 0.294, 0.3395, 0.2098], ["Fe", "1a", 0, 0, 0], ["H", "2i", 0.1795, 0.8574, 0.3761], ["H", "2i", 0.2335, 0.8275, 0.7097], ["H", "2i", 0.3225, 0.0572, 0.6758], ["H", "2i", 0.3739, 0.8353, 0.1937], ["P", "2i", 0.2267, 0.4367, 0.717], ["O", "2i", 0.0224, 0.3307, 0.873], ["O", "2i", 0.1141, 0.6874, 0.6248], ["O", "2i", 0.2396, 0.9472, 0.2337], ["O", "2i", 0.3105, 0.9044, 0.7771], ["O", "2i", 0.32, 0.3167, 0.5497], ["O", "2i", 0.4255, 0.4086, 0.847]], "relaxed_in": "r²SCAN+U (U = 2.5 eV on Fe)", "starting_structure": "a measured one from the Crystallography Open Database"}, "ground_state": {"method": "r²SCAN+U", "program": "dft", "energy_above_hull_meV_per_atom": 0, "magnetic_order": "ferromagnetic", "kind_of_order_is_decided_in_this_method": false}, "notes_on_the_results": {"notes": ["By Löwdin's projections, O3's p orbital along the axis of Vzz holds 1.90 electrons, and the two across it 1.59 each on average; O4's p orbital along the axis of Vzz holds 1.49 electrons, and the two across it 1.80 each on average; O5's p orbital along the axis of Vzz holds 1.56 electrons, and the two across it 1.77 each on average. These counts move charge from anions to cations, so they compare only between sites with like neighbours, and to about 0.03 electron. In our tests such counts followed large changes of a gradient, but not always those of about 10%.", "Where the asymmetry is near 1, Vzz's sign and axis say little.", "The remaining notes are on the crystal's structure and ground state.", "The magnetic order is undecided, since the lowest states are too close to rank with confidence.", "The electrons with a U may settle in several states, and this is the lowest that a search found in this cell."]}, "run_times": {"this_property": ["r²SCAN+U single point with electric field gradients (25 atoms, 180 k-points, spin-polarised): 47 s on 16 vCPUs (AMD EPYC).", "r²SCAN+U single point (25 atoms, 180 k-points, spin-polarised): 68 s on 16 vCPUs (AMD EPYC).", "Together these used 31 vCPU-minutes."]}}